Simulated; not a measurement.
{"series": "on Si(100)-(2×1), with one OH and one H on each dimer, and every OH on the same side of the row: HfCl₄ loses one Cl after another, the first as it arrives from the gas", "what_changes": "the number of ligands already lost", "about": "These values are gathered from the members' own records, and the series may have further members that aren't given here. A pair of members is compared in the methods that have both. The methods disagree on it if two put it in opposite orders, each by more than any stated margin, and it's otherwise too close to tell if one is within that margin. Signs are counted likewise. A percentage is null where the mean size is within the margin. Agreement between methods doesn't show that they're right.", "quantities": [{"quantity": "the barrier from the lowest earlier minimum on the surface to the saddle, in eV", "methods_and_checks": ["Plane-wave PAW DFT on slabs in the DFT code, with no zero-point terms. A learned potential proposed the structures, r²SCAN+rVV10 converged them, and any other method is a single point on those. This sort of step missed our check against measurements. Against 4 measured apparent activation energies, of silanes with silica's OH and of water with Al–CH₃, with zero-point terms added, r²SCAN+rVV10 was off by 0.27 eV on average (31% of their mean size), and too low in 2. On the same structures the error was 0.26 eV (30%) in HSE06-D3(BJ), 0.28 eV (33%) in rev-vdW-DF2, 0.48 eV (56%) in RPBE. Of 5 differences over 0.3 eV between those cases, r²SCAN+rVV10 had the right sign in 3, and was off by 0.45 eV (55%) on average. One reference was measured in supercritical CO₂, and one is our slope through two measured rates. No barrier of a metal precursor, or on a nitride, was checked. As a rough test of energies, one molecule's ligand exchanges in r²SCAN+rVV10 released this share of a whole cycle's measured heat, which includes the film's condensation: 72% for Al₂O₃. RPBE has no dispersion term, so can put a state that dispersion binds, as it does a large adsorbed molecule, far too high. The methods' agreement is therefore also counted without it."], "members": [{"member": "0", "r²SCAN+rVV10": 0.72, "HSE06-D3(BJ)": 0.78, "rev-vdW-DF2": 0.65, "RPBE": 0.58, "ωB97M-V": 0.89}, {"member": "1", "r²SCAN+rVV10": 0.64, "HSE06-D3(BJ)": 0.69, "rev-vdW-DF2": 0.58, "RPBE": 0.6, "ωB97M-V": 0.79}], "agreement": {"margin": 0.03, "all methods but RPBE": {"on_each_member's_sign": {"agree": 2, "disagree": 0}, "on_each_pair's_order": {"agree": 1, "disagree": 0}}, "all methods": {"on_each_member's_sign": {"agree": 2, "disagree": 0}, "on_each_pair's_order": {"agree": 0, "disagree": 0, "too_close_to_tell": 1}}, "HSE06-D3(BJ) against r²SCAN+rVV10": {"on_each_member's_sign": {"agree": 2, "disagree": 0}, "on_each_pair's_order": {"agree": 1, "disagree": 0}, "mean_difference": 0.055, "mean_absolute_difference_as_percent_of_the_mean_size": 8.1, "mean_absolute_difference_in_changes_between_members_as_percent_of_their_mean_size": 12.5}, "rev-vdW-DF2 against r²SCAN+rVV10": {"on_each_member's_sign": {"agree": 2, "disagree": 0}, "on_each_pair's_order": {"agree": 1, "disagree": 0}, "mean_difference": -0.065, "mean_absolute_difference_as_percent_of_the_mean_size": 9.6, "mean_absolute_difference_in_changes_between_members_as_percent_of_their_mean_size": 12.5}, "ωB97M-V against r²SCAN+rVV10": {"on_each_member's_sign": {"agree": 2, "disagree": 0}, "on_each_pair's_order": {"agree": 1, "disagree": 0}, "mean_difference": 0.16, "mean_absolute_difference_as_percent_of_the_mean_size": 23.5, "mean_absolute_difference_in_changes_between_members_as_percent_of_their_mean_size": 25.0}, "RPBE against r²SCAN+rVV10": {"on_each_member's_sign": {"agree": 2, "disagree": 0}, "on_each_pair's_order": {"agree": 0, "disagree": 0, "too_close_to_tell": 1}, "mean_difference": -0.09, "mean_absolute_difference_as_percent_of_the_mean_size": 13.2, "mean_absolute_difference_in_changes_between_members_as_percent_of_their_mean_size": 125.0}}}, {"quantity": "the largest rise on the whole way from the reactants to the products, any desorption included, in eV", "methods_and_checks": ["Plane-wave PAW DFT on slabs in the DFT code, with no zero-point terms. A learned potential proposed the structures, r²SCAN+rVV10 converged them, and any other method is a single point on those. This sort of step missed our check against measurements. Against 4 measured apparent activation energies, of silanes with silica's OH and of water with Al–CH₃, with zero-point terms added, r²SCAN+rVV10 was off by 0.27 eV on average (31% of their mean size), and too low in 2. On the same structures the error was 0.26 eV (30%) in HSE06-D3(BJ), 0.28 eV (33%) in rev-vdW-DF2, 0.48 eV (56%) in RPBE. Of 5 differences over 0.3 eV between those cases, r²SCAN+rVV10 had the right sign in 3, and was off by 0.45 eV (55%) on average. One reference was measured in supercritical CO₂, and one is our slope through two measured rates. No barrier of a metal precursor, or on a nitride, was checked. As a rough test of energies, one molecule's ligand exchanges in r²SCAN+rVV10 released this share of a whole cycle's measured heat, which includes the film's condensation: 72% for Al₂O₃. RPBE has no dispersion term, so can put a state that dispersion binds, as it does a large adsorbed molecule, far too high. The methods' agreement is therefore also counted without it."], "members": [{"member": "0", "r²SCAN+rVV10": 0.76, "HSE06-D3(BJ)": 0.78, "rev-vdW-DF2": 0.65, "RPBE": 0.86, "ωB97M-V": 0.89}, {"member": "1", "r²SCAN+rVV10": 0.82, "HSE06-D3(BJ)": 0.81, "rev-vdW-DF2": 0.69, "RPBE": 0.6, "ωB97M-V": 0.84}], "agreement": {"margin": 0.03, "all methods but RPBE": {"on_each_member's_sign": {"agree": 2, "disagree": 0}, "on_each_pair's_order": {"agree": 0, "disagree": 1}}, "all methods": {"on_each_member's_sign": {"agree": 2, "disagree": 0}, "on_each_pair's_order": {"agree": 0, "disagree": 1}}, "HSE06-D3(BJ) against r²SCAN+rVV10": {"on_each_member's_sign": {"agree": 2, "disagree": 0}, "on_each_pair's_order": {"agree": 0, "disagree": 0, "too_close_to_tell": 1}, "mean_difference": 0.005, "mean_absolute_difference_as_percent_of_the_mean_size": 1.9, "mean_absolute_difference_in_changes_between_members_as_percent_of_their_mean_size": 50.0}, "rev-vdW-DF2 against r²SCAN+rVV10": {"on_each_member's_sign": {"agree": 2, "disagree": 0}, "on_each_pair's_order": {"agree": 1, "disagree": 0}, "mean_difference": -0.12, "mean_absolute_difference_as_percent_of_the_mean_size": 15.2, "mean_absolute_difference_in_changes_between_members_as_percent_of_their_mean_size": 33.3}, "ωB97M-V against r²SCAN+rVV10": {"on_each_member's_sign": {"agree": 2, "disagree": 0}, "on_each_pair's_order": {"agree": 0, "disagree": 1}, "mean_difference": 0.075, "mean_absolute_difference_as_percent_of_the_mean_size": 9.5, "mean_absolute_difference_in_changes_between_members_as_percent_of_their_mean_size": 183.3}, "RPBE against r²SCAN+rVV10": {"on_each_member's_sign": {"agree": 2, "disagree": 0}, "on_each_pair's_order": {"agree": 0, "disagree": 1}, "mean_difference": -0.06, "mean_absolute_difference_as_percent_of_the_mean_size": 20.3, "mean_absolute_difference_in_changes_between_members_as_percent_of_their_mean_size": 533.3}}}, {"quantity": "the reaction energy, in eV", "methods_and_checks": ["Plane-wave PAW DFT on slabs in the DFT code, with no zero-point terms. A learned potential proposed the structures, r²SCAN+rVV10 converged them, and any other method is a single point on those. This sort of step missed our check against measurements. Against 4 measured apparent activation energies, of silanes with silica's OH and of water with Al–CH₃, with zero-point terms added, r²SCAN+rVV10 was off by 0.27 eV on average (31% of their mean size), and too low in 2. On the same structures the error was 0.26 eV (30%) in HSE06-D3(BJ), 0.28 eV (33%) in rev-vdW-DF2, 0.48 eV (56%) in RPBE. Of 5 differences over 0.3 eV between those cases, r²SCAN+rVV10 had the right sign in 3, and was off by 0.45 eV (55%) on average. One reference was measured in supercritical CO₂, and one is our slope through two measured rates. No barrier of a metal precursor, or on a nitride, was checked. As a rough test of energies, one molecule's ligand exchanges in r²SCAN+rVV10 released this share of a whole cycle's measured heat, which includes the film's condensation: 72% for Al₂O₃. RPBE has no dispersion term, so can put a state that dispersion binds, as it does a large adsorbed molecule, far too high. The methods' agreement is therefore also counted without it."], "members": [{"member": "0", "r²SCAN+rVV10": -0.47, "HSE06-D3(BJ)": -0.61, "rev-vdW-DF2": -0.42, "RPBE": 0.18, "ωB97M-V": -0.59}, {"member": "1", "r²SCAN+rVV10": 0.82, "HSE06-D3(BJ)": 0.81, "rev-vdW-DF2": 0.69, "RPBE": 0.36, "ωB97M-V": 0.84}], "agreement": {"margin": 0.03, "all methods but RPBE": {"on_each_member's_sign": {"agree": 2, "disagree": 0}, "on_each_pair's_order": {"agree": 1, "disagree": 0}}, "all methods": {"on_each_member's_sign": {"agree": 1, "disagree": 1}, "on_each_pair's_order": {"agree": 1, "disagree": 0}}, "HSE06-D3(BJ) against r²SCAN+rVV10": {"on_each_member's_sign": {"agree": 2, "disagree": 0}, "on_each_pair's_order": {"agree": 1, "disagree": 0}, "mean_difference": -0.075, "mean_absolute_difference_as_percent_of_the_mean_size": 11.6, "mean_absolute_difference_in_changes_between_members_as_percent_of_their_mean_size": 10.1}, "rev-vdW-DF2 against r²SCAN+rVV10": {"on_each_member's_sign": {"agree": 2, "disagree": 0}, "on_each_pair's_order": {"agree": 1, "disagree": 0}, "mean_difference": -0.04, "mean_absolute_difference_as_percent_of_the_mean_size": 14.0, "mean_absolute_difference_in_changes_between_members_as_percent_of_their_mean_size": 14.0}, "ωB97M-V against r²SCAN+rVV10": {"on_each_member's_sign": {"agree": 2, "disagree": 0}, "on_each_pair's_order": {"agree": 1, "disagree": 0}, "mean_difference": -0.05, "mean_absolute_difference_as_percent_of_the_mean_size": 10.9, "mean_absolute_difference_in_changes_between_members_as_percent_of_their_mean_size": 10.9}, "RPBE against r²SCAN+rVV10": {"on_each_member's_sign": {"agree": 1, "disagree": 1}, "on_each_pair's_order": {"agree": 1, "disagree": 0}, "mean_difference": 0.095, "mean_absolute_difference_as_percent_of_the_mean_size": 86.0, "mean_absolute_difference_in_changes_between_members_as_percent_of_their_mean_size": 86.0}}}]}